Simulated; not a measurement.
{"formula": "Sr3AgGa3", "space_group": "C2/m", "property": "relaxed structure and formation energy", "method": {"name": "r²SCAN", "program": "dft", "known_error": "On alloys and other crystals with few anions or none in our tests, it missed measured formation enthalpies by 0.05 eV per atom and volumes by 1.5% on average. Its competing phases and elements may have used any of our builds. Put on one zero, their energies agreed within 0.13 meV per atom in nine of ten, but about one magnetic run in fifty ended in another state."}, "notes": ["A learned potential took the relaxation's first steps, and DFT finished it. No distortion of lower symmetry was looked for, except any that an order of spins or orbitals brings, so the crystal may be unstable against one.", "The hull is built from a list of measured and predicted phases of these elements, in the same method. Most of those were relaxed by a learned potential and then loosely by DFT, which in a few left the potential's cell as it was.", "In our tests the cohesive energies of 22 transition metals missed by 0.4 eV per atom on average, and a compound carries its elements' errors in proportion.", "The states at the Fermi level are averaged over about 0.1 eV.", "A label such as Sr1 counts that element's sites, in the structure's order.", "The formation energy is relative to fcc Sr (ferromagnetic in r²SCAN, unlike the real metal; the moments lower that metal by about 8 meV per Sr atom), fcc Ag and α-Ga.", "Our list of phases has no other structure of this formula, so none was compared."], "structure": {"cell": {"a": 11.324, "b": 4.774, "c": 15.681, "beta": 109.17}, "sites": [["Sr", "4i", 0.0327, 0, 0.2704], ["Sr", "4i", 0.1793, 0, 0.5738], ["Sr", "4i", 0.3239, 0, 0.8897], ["Ag", "4i", 0.3827, 0, 0.1156], ["Ga", "4i", 0.0683, 0, 0.9521], ["Ga", "4i", 0.3326, 0, 0.2745], ["Ga", "4i", 0.4821, 0, 0.5779]], "relaxed_in": "r²SCAN", "before_relaxation": {"source": "a calculated one from the Alexandria database", "space_group": "C2/m", "cell": {"a": 11.305, "b": 4.821, "c": 15.775, "beta": 109.79}, "sites": [["Sr", "4i", 0.0262, 0, 0.2691], ["Sr", "4i", 0.1815, 0, 0.574], ["Sr", "4i", 0.333, 0, 0.8859], ["Ag", "4i", 0.3665, 0, 0.1086], ["Ga", "4i", 0.0791, 0, 0.9566], ["Ga", "4i", 0.3245, 0, 0.272], ["Ga", "4i", 0.4828, 0, 0.5786]]}}, "values": {"formation_energy_eV_per_atom": -0.428, "energy_above_hull_meV_per_atom": 55, "cohesive_energy_eV_per_atom": 2.82, "band_gap_eV": 0.0, "states_at_fermi_level_per_eV_per_atom": 0.71, "unenhanced_sommerfeld_coefficient_mJ_per_K2_per_mol_of_atoms": 1.67, "density_g_per_cm3": 4.81, "volume_Å3_per_atom": 28.6, "magnetic_order": "none", "dimensions_of_bonding": 3, "is_polar": false, "nearest_neighbours_Å": {"Ga–Ga": 2.48, "Ag–Ga": 2.73, "Sr–Ga": 3.28, "Sr–Ag": 3.32}, "neighbours": {"Sr1": "6 Ga at 3.30 to 3.41 Å, 2 Ag at 3.43 Å and 6 Sr at 3.95 to 4.16 Å", "Sr2": "7 Ga at 3.28 to 3.44 Å and 6 Sr at 3.95 to 4.13 Å", "Sr3": "4 Ag (2 at 3.32, 1 at 3.35 and 1 at 3.38 Å), 7 Ga at 3.35 to 3.54 Å and 3 Sr (1 at 3.99 and 2 at 4.16 Å)", "Ag": "3 Ga (1 at 2.73 and 2 at 2.74 Å) and 6 Sr at 3.32 to 3.43 Å", "Ga1": "1 Ga at 2.48 Å, 2 Ag at 2.74 Å and 6 Sr at 3.30 to 3.54 Å", "Ga2": "1 Ga at 2.56 Å, 1 Ag at 2.73 Å (Ga–Ga–Ag 118°) and 7 Sr at 3.31 to 3.53 Å", "Ga3": "2 Ga at 2.56 and 2.60 Å (121° apart) and 7 Sr (2 at 3.28, 3 at 3.41 and 2 at 3.44 Å)"}, "lowest_mixture_of_other_formulas": [{"formula": "SrGa2", "space_group": "P6/mmm", "share_of_atoms": 0.476, "formation_energy_eV_per_atom": -0.602, "structure_is_from": "the Materials Project"}, {"formula": "SrAg", "space_group": "Pnma", "share_of_atoms": 0.286, "formation_energy_eV_per_atom": -0.289, "structure_is_from": "the Materials Project"}, {"formula": "Sr8Ga7", "space_group": "P2_13", "share_of_atoms": 0.238, "formation_energy_eV_per_atom": -0.481, "structure_is_from": "the Materials Project"}], "energy_above_that_mixture_meV_per_atom": 55}, "notes_on_the_results": {"notes": ["No moments survive from a start with parallel spins."]}, "run_times": {"relaxation_and_ground_state": ["The learned potential PET-MAD, first guess at the structure, which DFT may not use (14 atoms): 11 s on 4 vCPUs (Intel Xeon).", "r²SCAN single point (14 atoms, 25 k-points, spin-polarised): 33 s on 4 vCPUs (Intel Xeon).", "r²SCAN single point, 3 runs (14 atoms): from 8 s (120 k-points, light settings) to 14 s (288 k-points) on 16 vCPUs (AMD EPYC), summing to 34 s.", "r²SCAN relaxation (14 atoms, 120 k-points, 8 steps): 26 s on 16 vCPUs (AMD EPYC).", "r²SCAN single point with band energies (14 atoms, 120 k-points, bands at 168 k-points): 21 s on 16 vCPUs (AMD EPYC).", "Together these used 25 vCPU-minutes."]}}